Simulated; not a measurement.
{"formula": "CaCo3Rh3As4", "space_group": "P-6m2", "property": "plasma frequency and Fermi velocity", "method": {"name": "r²SCAN", "program": "The DFT code and BoltzTraP2 26.3.1", "known_error": "In our tests on 28 metals, its plasma frequencies missed the measured ones by 13% in the median and were mostly too high, most of all in the magnets Fe and FeSn, at 1.7 and 2.6 times the measured."}, "notes": ["BoltzTraP2 interpolated the bands from 298 irreducible k-points. The sums over the Fermi surface are at 300 K, without spin–orbit coupling, averaged over magnetic domains. The plasma frequency is Drude's, unscreened. All electrons are taken to have one mean free path λ, which isn't calculated. Correlations that make electrons heavier are left out.", "These are the figures of the magnetic order that is given, and can change much with that order.", "The remaining notes are on the crystal's structure and ground state.", "r²SCAN puts the magnetic metals Cr, Fe and Co too low in energy beside many of their compounds, so one that has been made can seem unstable, most of all where that element is among its competing phases.", "A non-collinear magnetic order, of which none was calculated, may be lower.", "r²SCAN can give a metal moments that are too large, or that the real one lacks, and can choose the wrong order."], "caution": "The crystal's structure or ground state is in some doubt; see the notes after the results.", "values": {"plasma_frequency_eV": 1.52, "rms_fermi_velocity_1e5_m_per_s": 1.75, "resistivity_times_mean_free_path_1e-16_ohm_m2": 40.5, "lowest_plasma_frequency_eV": 1.29, "highest_plasma_frequency_eV": 1.63, "resistivity_times_mean_free_path_along_best_axis_1e-16_ohm_m2": 36.5, "resistivity_times_mean_free_path_along_worst_axis_1e-16_ohm_m2": 51.9}, "structure": {"cell": {"a": 7.01, "c": 3.765}, "sites": [["Ca", "1a", 0, 0, 0], ["Co", "3k", 0.2057, 0.7943, 0.5], ["Rh", "3j", 0.5322, 0.4678, 0], ["As", "1c", "1/3", "2/3", 0], ["As", "3k", 0.8178, 0.1822, 0.5]], "relaxed_in": "r²SCAN", "starting_structure": "a calculated one from the Open Quantum Materials Database"}, "ground_state": {"method": "r²SCAN", "program": "dft", "energy_above_hull_meV_per_atom": 41, "magnetic_order": "antiferromagnetic"}, "notes_on_the_results": {"notes": ["The plasma frequency is 1.63 eV in the ab plane and 1.29 along c, with a root mean square of 1.52. On their own k-mesh, these sums have 0.42 states per eV and atom at the Fermi level.", "The resistivity times λ is 36.5 × 10⁻¹⁶ Ω m² in the ab plane and 51.9 along c, with a harmonic mean of 40.5.", "The remaining notes are on the crystal's structure and ground state.", "In its magnetic order, a distortion shifts atoms by up to 0.01 Å, which is averaged out in the structure that is given."]}, "run_times": {"this_property": ["r²SCAN single point with band energies, 5 runs (22 atoms, 384 k-points, spin-polarised): from 2.3 min (bands at 48 k-points) to 7.2 min (bands at 320 k-points) on 16 vCPUs (Intel Xeon), summing to 26 min.", "BoltzTraP2, band interpolation and Boltzmann transport, 3 runs (22 atoms, 14 bands): from 4 s (48 irreducible k-points) to 5 s (298 irreducible k-points) on 4 vCPUs (Intel Xeon), summing to 14 s.", "Together these used 7.1 vCPU-hours."]}}